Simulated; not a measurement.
{"formula": "C10H14O5", "space_group": "Cc", "property": "electric field gradients and quadrupole couplings", "method": {"name": "r²SCAN+rVV10", "program": "dft", "known_error": "In our tests on 74 crystals, 83 quadrupole couplings of various elements lay typically 10% from the measured ones, and within 25% four times in five, though small ones can be far off."}, "notes": ["The gradients are for atoms at rest. Vzz is the tensor's principal value of largest size. A coupling is the size of eQVzz/h, for the isotope's tabulated quadrupole moment Q (Stone, IAEA, INDC(NDS)-0833, 2021). A site's number counts its element's sites in the structure's order.", "Our tests had no ²H. Where water or a CH₃, NH₃ or NH₄ group turns, a measured coupling is an average, and can be far smaller.", "The remaining notes are on the crystal's structure and ground state.", "In a crystal of molecules, the gap in r²SCAN+rVV10 was typically 35 to 45% narrower than by G₀W₀ in our tests."], "caution": "Some of these results are doubtful; see the notes after them.", "values": {"sites": {"C1": {"Vzz_1e21_V_per_m2": -0.55, "asymmetry": 0.65}, "C2": {"Vzz_1e21_V_per_m2": 5.21, "asymmetry": 0.06}, "C3": {"Vzz_1e21_V_per_m2": 1.45, "asymmetry": 0.46}, "C4": {"Vzz_1e21_V_per_m2": 0.93, "asymmetry": 0.71}, "C5": {"Vzz_1e21_V_per_m2": 3.53, "asymmetry": 0.99}, "C6": {"Vzz_1e21_V_per_m2": 5.11, "asymmetry": 0.08}, "C7": {"Vzz_1e21_V_per_m2": 5.13, "asymmetry": 0.08}, "C8": {"Vzz_1e21_V_per_m2": 3.53, "asymmetry": 0.98}, "C9": {"Vzz_1e21_V_per_m2": 0.93, "asymmetry": 0.64}, "C10": {"Vzz_1e21_V_per_m2": 1.47, "asymmetry": 0.47}, "H1": {"Vzz_1e21_V_per_m2": 2.7, "asymmetry": 0.02, "isotope": "2H", "quadrupole_coupling_size_MHz": 0.186, "highest_NQR_line_MHz": 0.141}, "H2": {"Vzz_1e21_V_per_m2": 2.57, "asymmetry": 0.03, "isotope": "2H", "quadrupole_coupling_size_MHz": 0.178, "highest_NQR_line_MHz": 0.135}, "H3": {"Vzz_1e21_V_per_m2": 2.76, "asymmetry": 0.03, "isotope": "2H", "quadrupole_coupling_size_MHz": 0.191, "highest_NQR_line_MHz": 0.145}, "H4": {"Vzz_1e21_V_per_m2": 2.74, "asymmetry": 0.09, "isotope": "2H", "quadrupole_coupling_size_MHz": 0.19, "highest_NQR_line_MHz": 0.146}, "H5": {"Vzz_1e21_V_per_m2": 2.76, "asymmetry": 0.09, "isotope": "2H", "quadrupole_coupling_size_MHz": 0.191, "highest_NQR_line_MHz": 0.147}, "H6": {"Vzz_1e21_V_per_m2": 2.79, "asymmetry": 0.11, "isotope": "2H", "quadrupole_coupling_size_MHz": 0.193, "highest_NQR_line_MHz": 0.15}, "H7": {"Vzz_1e21_V_per_m2": 2.8, "asymmetry": 0.09, "isotope": "2H", "quadrupole_coupling_size_MHz": 0.193, "highest_NQR_line_MHz": 0.149}, "H8": {"Vzz_1e21_V_per_m2": 2.76, "asymmetry": 0.1, "isotope": "2H", "quadrupole_coupling_size_MHz": 0.191, "highest_NQR_line_MHz": 0.148}, "H9": {"Vzz_1e21_V_per_m2": 2.72, "asymmetry": 0.09, "isotope": "2H", "quadrupole_coupling_size_MHz": 0.188, "highest_NQR_line_MHz": 0.145}, "H10": {"Vzz_1e21_V_per_m2": 2.75, "asymmetry": 0.03, "isotope": "2H", "quadrupole_coupling_size_MHz": 0.19, "highest_NQR_line_MHz": 0.144}, "H11": {"Vzz_1e21_V_per_m2": 2.59, "asymmetry": 0.03, "isotope": "2H", "quadrupole_coupling_size_MHz": 0.179, "highest_NQR_line_MHz": 0.136}, "H12": {"Vzz_1e21_V_per_m2": 2.7, "asymmetry": 0.02, "isotope": "2H", "quadrupole_coupling_size_MHz": 0.186, "highest_NQR_line_MHz": 0.141}, "H13": {"Vzz_1e21_V_per_m2": 2.8, "asymmetry": 0.02, "isotope": "2H", "quadrupole_coupling_size_MHz": 0.193, "highest_NQR_line_MHz": 0.146}, "H14": {"Vzz_1e21_V_per_m2": 2.87, "asymmetry": 0.02, "isotope": "2H", "quadrupole_coupling_size_MHz": 0.198, "highest_NQR_line_MHz": 0.15}, "O1": {"Vzz_1e21_V_per_m2": -17.9, "asymmetry": 0.31, "Vzz_axis": "at 90° to its shortest bond (to C)", "isotope": "17O", "quadrupole_coupling_size_MHz": 11.1, "highest_NQR_line_MHz": 3.26}, "O2": {"Vzz_1e21_V_per_m2": 15.0, "asymmetry": 0.36, "Vzz_axis": "at 34° to its shortest bond (to C)", "isotope": "17O", "quadrupole_coupling_size_MHz": 9.28, "highest_NQR_line_MHz": 2.72}, "O3": {"Vzz_1e21_V_per_m2": -15.1, "asymmetry": 0.06, "Vzz_axis": "at 89° to its shortest bond (to C)", "isotope": "17O", "quadrupole_coupling_size_MHz": 9.33, "highest_NQR_line_MHz": 2.8}, "O4": {"Vzz_1e21_V_per_m2": -15.0, "asymmetry": 0.05, "Vzz_axis": "at 89° to its shortest bond (to C)", "isotope": "17O", "quadrupole_coupling_size_MHz": 9.29, "highest_NQR_line_MHz": 2.79}, "O5": {"Vzz_1e21_V_per_m2": 15.1, "asymmetry": 0.36, "Vzz_axis": "at 35° to its shortest bond (to C)", "isotope": "17O", "quadrupole_coupling_size_MHz": 9.34, "highest_NQR_line_MHz": 2.73}}}, "structure": {"cell": {"a": 19.103, "b": 4.556, "c": 11.294, "beta": 106.64}, "sites": [["C", "4a", 0, -0.0158, 0], ["C", "4a", -0.0003, 0.3504, 0.2111], ["C", "4a", 0.0689, 0.1451, 0.0711], ["C", "4a", 0.0693, 0.1975, 0.206], ["C", "4a", 0.1336, 0.3801, 0.2765], ["C", "4a", 0.2123, 0.4998, 0.4706], ["C", "4a", 0.2886, 0.0419, 0.2578], ["C", "4a", 0.3663, 0.1016, 0.6414], ["C", "4a", 0.4294, 0.2942, 0.6358], ["C", "4a", 0.4313, 0.3508, 0.5023], ["H", "4a", 0.0727, 0.3561, 0.0272], ["H", "4a", 0.0704, -0.0152, 0.2519], ["H", "4a", 0.1172, 0.0172, 0.0712], ["H", "4a", 0.197, 0.2701, 0.9555], ["H", "4a", 0.2183, 0.4385, 0.5659], ["H", "4a", 0.2385, -0.0113, 0.6829], ["H", "4a", 0.2623, 0.462, 0.4452], ["H", "4a", 0.2805, 0.0188, 0.8459], ["H", "4a", 0.307, 0.2685, 0.2584], ["H", "4a", 0.3829, 0.4776, 0.4549], ["H", "4a", 0.4261, 0.5052, 0.6806], ["H", "4a", 0.4285, 0.1409, 0.4542], ["H", "4a", 0.4994, 0.2642, 0.0383], ["H", "4a", 0.5005, 0.457, 0.9044], ["O", "4a", 0.0001, 0.4255, 0.7698], ["O", "4a", 0.1544, 0.3158, 0.3968], ["O", "4a", 0.162, 0.431, 0.7304], ["O", "4a", 0.3396, 0.0865, 0.0661], ["O", "4a", 0.3445, 0.1547, 0.7415]], "relaxed_in": "r²SCAN+rVV10", "starting_structure": "a measured one from the Crystallography Open Database"}, "ground_state": {"method": "r²SCAN+rVV10", "program": "dft", "energy_above_hull_meV_per_atom": 179, "magnetic_order": "none"}, "notes_on_the_results": {"notes": ["By Löwdin's projections, O1's p orbital along the axis of Vzz holds 1.85 electrons, and the two across it 1.44 each on average; O3's p orbital along the axis of Vzz holds 1.82 electrons, and the two across it 1.48 each on average; O5's p orbital along the axis of Vzz holds 1.27 electrons, and the two across it 1.70 each on average. These counts move charge from anions to cations, so they compare only between sites with like neighbours, and to about 0.03 electron. In our tests such counts followed large changes of a gradient, but not always those of about 10%.", "Where the asymmetry is near 1, Vzz's sign and axis say little.", "The remaining notes are on the crystal's structure and ground state.", "Its volume ends 10% smaller than in the measured structure from which it began. The calculation leaves out thermal and zero-point expansion."]}, "run_times": {"this_property": ["r²SCAN+rVV10 single point with electric field gradients (58 atoms, 96 k-points): 26 s on 16 vCPUs (Intel Xeon).", "r²SCAN+rVV10 single point (58 atoms, 96 k-points): 20 s on 16 vCPUs (AMD EPYC).", "Together these used 12 vCPU-minutes."]}}